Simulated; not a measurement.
{"formula": "HfCoGe2", "space_group": "P4/nmm", "property": "plasma frequency and Fermi velocity", "method": {"name": "r²SCAN", "program": "The DFT code and BoltzTraP2 26.3.1", "known_error": "In our tests on 28 metals, its plasma frequencies missed the measured ones by 13% in the median and were mostly too high, most of all in the magnets Fe and FeSn, at 1.7 and 2.6 times the measured."}, "notes": ["BoltzTraP2 interpolated the bands from 2496 irreducible k-points. The sums over the Fermi surface are at 300 K, without spin–orbit coupling, averaged over magnetic domains. The plasma frequency is Drude's, unscreened. All electrons are taken to have one mean free path λ, which isn't calculated. Correlations that make electrons heavier are left out.", "These are the figures of the magnetic order that is given, and can change much with that order.", "The remaining notes are on the crystal's structure and ground state.", "r²SCAN puts the magnetic metals Cr, Fe and Co too low in energy beside many of their compounds, so one that has been made can seem unstable, most of all where that element is among its competing phases."], "caution": "The crystal's structure or ground state is in some doubt; see the notes after the results.", "structure": {"origin_choice": 2, "cell": {"a": 3.821, "c": 8.645}, "sites": [["Hf", "2c", 0.25, 0.25, 0.2483], ["Co", "2a", 0.75, 0.25, 0], ["Ge", "2b", 0.75, 0.25, 0.5], ["Ge", "2c", 0.25, 0.25, 0.8423]], "relaxed_in": "r²SCAN", "starting_structure": "a calculated one from the Alexandria database"}, "values": {"plasma_frequency_eV": 3.69, "rms_fermi_velocity_1e5_m_per_s": 4.5, "resistivity_times_mean_free_path_1e-16_ohm_m2": 17.8, "lowest_plasma_frequency_eV": 3.26, "highest_plasma_frequency_eV": 3.88, "resistivity_times_mean_free_path_along_best_axis_1e-16_ohm_m2": 16.4, "resistivity_times_mean_free_path_along_worst_axis_1e-16_ohm_m2": 21.2}, "ground_state": {"method": "r²SCAN", "program": "dft", "energy_above_hull_meV_per_atom": 38, "magnetic_order": "antiferromagnetic"}, "notes_on_the_results": {"notes": ["The plasma frequency is 3.88 eV in the ab plane and 3.26 along c, with a root mean square of 3.69. On their own k-mesh, these sums have 0.41 states per eV and atom at the Fermi level.", "The resistivity times λ is 16.4 × 10⁻¹⁶ Ω m² in the ab plane and 21.2 along c, with a harmonic mean of 17.8.", "The remaining notes are on the crystal's structure and ground state.", "DFT often gives a metal weak moments that the real one lacks, so this one's may not be real.", "In its magnetic order, a distortion strains the crystal by up to 0.5%, which is averaged out in the structure that is given."]}, "run_times": {"this_property": ["r²SCAN single point with band energies, 14 runs (16 atoms, 392 k-points, spin-polarised): from 44 s (bands at 64 k-points) to 1.8 min (bands at 320 k-points) on 16 vCPUs (AMD EPYC), summing to 19 min.", "BoltzTraP2, band interpolation and Boltzmann transport, 5 runs (16 atoms): from 6 s (16 bands, 64 irreducible k-points) to 62 s (20 bands, 2,496 irreducible k-points) on 4 vCPUs (AMD EPYC), summing to 1.7 min.", "Together these used 5.2 vCPU-hours."]}}